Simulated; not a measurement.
{"formula": "ScGeO", "space_group": "P4/nmm", "property": "Bader charges", "method": {"name": "r²SCAN, with Bader's analysis of the density", "program": "our DFT code", "known_error": "In our tests on over 100 crystals, our DFT code's and VASP's mean charges of an element differed by 0.01 e in the median, and by about 0.3 e at most, in perchlorates, where our DFT code's match a calculation with all the electrons."}, "notes": ["A Bader charge is not an oxidation state: in a salt it's usually smaller, and in an alloy it also counts how the atoms share the space.", "Our own script averages the atoms' charges, and gives any maximum of the density on a bond between two like atoms of a non-metal or metalloid to those atoms.", "Electrons between the atoms, as in an electride, count as an atom's unless the density has a maximum there."], "values": {"mean_charges_e": {"Sc": 1.94, "Ge": -0.57, "O": -1.37}, "mean_basin_volumes_Å3": {"Sc": 9.7, "Ge": 23.8, "O": 13.4}}, "structure": {"origin_choice": 2, "cell": {"a": 3.71, "c": 6.811}, "sites": [["Sc", "2c", 0.25, 0.25, 0.3596], ["Ge", "2a", 0.75, 0.25, 0], ["O", "2b", 0.75, 0.25, 0.5]], "relaxed_in": "r²SCAN", "starting_structure": "a calculated one from the Alexandria database"}, "ground_state": {"method": "r²SCAN", "program": "our DFT code", "energy_above_hull_meV_per_atom": 88, "magnetic_order": "none"}, "run_times": {"this_property": ["Our DFT code, r²SCAN single point with Bader charges (6 atoms, 968 k-points): 10 s on 4 vCPUs (AMD EPYC)."]}}